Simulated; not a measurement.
{"formula": "Y4Al2O9", "space_group": "P2_1/c", "property": "point defect", "of": {"defect": "Mg on Al's site", "site": ["Al", "4e", 0.0883, 0.6801, 0.3842]}, "method": {"name": "HSE06 supercell at one k-point, with the atoms held where r²SCAN left them after a search in PBEsol, and corrected for its size", "program": "VASP 6.6.1, with our DFT code for the band gap and the permittivities, and pydefect 0.10.1 for the correction", "known_error": "Only two deep acceptors' levels were checked, which were 0.06 and 0.13 eV deeper than measured; it binds localised holes less deeply than our study in r²SCAN, by up to 2 eV in the widest gaps."}, "notes": ["This Mg has no valence electron left to give once the defect's charge is −1, so at +1 the further holes are on the host's atoms, some of which may have formed a new bond. Only the nearest neighbours are listed, so longer bonds may be left out.", "The remaining notes are on the crystal's structure and ground state.", "The gap in r²SCAN is typically 20 to 30% too narrow, by our tests."], "caution": "Some of these results are doubtful; see the notes after them.", "values": {"host_band_gap_eV": 6.13, "stable_charges": [1, -1], "transition_levels": [{"charges": "+1/-1", "above_valence_band_eV": 1.13, "below_conduction_band_eV": 5.0}]}, "structure": {"cell": {"a": 7.347, "b": 10.415, "c": 11.135, "beta": 108.35}, "sites": [["Y", "4e", 0.0852, 0.117, 0.4117], ["Y", "4e", 0.2321, 0.6118, 0.7131], ["Y", "4e", 0.2764, 0.0941, 0.8051], ["Y", "4e", 0.4092, 0.6326, 0.0587], ["Al", "4e", 0.0883, 0.6801, 0.3842], ["Al", "4e", 0.4551, 0.1748, 0.1243], ["O", "4e", 0.0258, 0.5244, 0.3293], ["O", "4e", 0.0332, 0.2286, 0.7477], ["O", "4e", 0.1134, 0.7366, 0.5366], ["O", "4e", 0.1891, 0.0033, 0.6064], ["O", "4e", 0.3185, 0.7228, 0.3824], ["O", "4e", 0.3218, 0.2366, 0.9779], ["O", "4e", 0.3334, 0.0002, 0.3911], ["O", "4e", 0.4329, 0.0104, 0.1414], ["O", "4e", 0.4759, 0.2418, 0.7659]], "relaxed_in": "r²SCAN", "starting_structure": "a calculated one from the Materials Project"}, "ground_state": {"method": "r²SCAN", "program": "our DFT code", "energy_above_hull_meV_per_atom": 22, "magnetic_order": "none"}, "notes_on_the_results": {"notes": ["Charges from +3 to −1 were calculated, in a supercell of 120 atoms whose images lie 11.2 Å apart. There, at one mean-value k-point, away from Γ, VASP relaxed 14 defect structures with PBEsol, and then, with r²SCAN, the best at each charge that the defect held. A relaxation stops, often at its first step in the second functional, once it is predicted to gain under 4 meV more in the first or 8 meV in the second, and that gain is counted. One that runs out of steps may have up to 50 meV left. The size correction (after Kumagai and Oba) uses a static permittivity of 12.4 to 14.3 by axis. Of two sites it is on the one that is lowest at a charge of −1, by 0.19 eV in PBEsol. Its other charges were started only there, and on another site its levels may differ.", "VASP then ran HSE06 on four of the defect's structures and on the perfect cell, with the atoms held. Those are the states that were stable in r²SCAN or might become so, and the hybrid hasn't tested any other charge. The valence-band top is the perfect cell's highest level, moved by r²SCAN's step from its k-point to the true top, and the gap of 6.1 eV is HSE06's by our DFT code.", "As the Fermi level rises through the gap, the defect's charge goes from +1 to −1. (+1/−1) lies 1.13 eV above the valence-band top and 5.00 eV below the conduction-band bottom. It takes more than one electron at once (negative U), and there the charge 0 lies 0.11 eV higher.", "Counting from the valence-band top, the study from r²SCAN's energies, in the same gap, has (+1/0) unsettled at 0.57 eV; (0/−1) at 1.55 eV. That study's energy at a charge of 0 isn't plain r²SCAN's, whose self-interaction tends to spread a carrier. The trapped hole's energy is taken from its orbital, as calculated in the same structure without that carrier.", "At a charge of −1, it has 4 O at 1.90 Å, where Al had 4 O at 1.75 Å. At a charge of +1, it has 4 O at 1.84 to 1.93 Å, where Al had 4 O at 1.75 Å, and lies 0.5 Å off the site, and one O atom has moved 1.2 Å off its site.", "At a charge of +1, HSE06 leaves a force of 0.9 eV/Å, net of any in the perfect cell, on an atom, so that state might gain up to some tenths of an eV by relaxing. With self-interaction taken out, the study in r²SCAN traps a hole 1.55 eV from the valence-band top, at a charge of 0. Methods can differ by half an eV or more on such a carrier, even on one structure.", "HSE06 often makes so wide a gap too narrow, by a few tenths of an eV or, in the widest, by over 2 eV, so levels may lie further from one edge or both than is given, and one just inside the true gap may be missed.", "Another form of this crystal is 2 meV per atom lower, so this one may be unstable to a distortion that this supercell can't hold."]}, "run_times": {"this_property": ["Our DFT code, r²SCAN single point (60 atoms, 12 k-points): 17 s on 16 vCPUs (AMD EPYC).", "Our DFT code, HSE06 single point with band energies (60 atoms, 6 k-points, bands at 1 k-point): 2.3 min on 32 vCPUs (AMD EPYC).", "Our DFT code, r²SCAN single point with band energies (60 atoms, 36 k-points, bands at 4 k-points): 21 s on 16 vCPUs (AMD EPYC).", "Our DFT code, r²SCAN DFPT Γ-point phonons, permittivity and Born charges with their ground state (60 atoms, 12 k-points, further k-points of its own for the field's response): 6.9 min on 16 vCPUs (AMD EPYC).", "pydefect, finite-size charge corrections, 25 runs: 2 to 5 s each on 4 vCPUs, summing to 70 s.", "Its runs, timed or not, include those on the perfect crystal, and the semilocal search for the defect's structures."]}}